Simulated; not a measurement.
{"formula": "YAgSeS", "space_group": "Cmm2", "property": "spin–orbit splittings at the band edges", "method": {"name": "r²SCAN with spin–orbit coupling", "program": "dft", "known_error": "In our tests on 11 semiconductors with no atom heavier than tellurium, r²SCAN's split-off energies were typically 5% under the measured ones (in Carrier and Wei, arXiv:cond-mat/0403409), while its gaps are usually too narrow, and its spin splittings have had only one test against measurement (Sakano et al., arXiv:1205.3005)."}, "notes": ["The bands, and so the gap, were made self-consistent with spin–orbit coupling, with no atom moved.", "The remaining notes are on the crystal's structure and ground state.", "r²SCAN puts Cu's and Ag's filled d levels too high, so such a compound's gap is typically 0.6 to 1.1 eV too narrow, and can close."], "structure": {"cell": {"a": 9.187, "b": 9.682, "c": 4.173}, "sites": [["Ag", "4c", 0.25, 0.25, 0], ["Y", "2a", 0, 0, 0.1797], ["Y", "2b", 0, 0.5, 0.7296], ["Se", "4e", 0, 0.2032, 0.6828], ["S", "4d", 0.3008, 0, 0.2236]], "relaxed_in": "r²SCAN", "starting_structure": "a calculated one from the Open Quantum Materials Database"}, "values": {"r²SCAN_gap_without_the_coupling_eV": 1.33, "r²SCAN_gap_with_the_coupling_eV": 1.32, "valence_top_at": "Γ", "conduction_bottom_at": "Γ", "valence_spin_splitting_meV": 0, "valence_spin_splitting_coefficient_α_eV_Å": 0.07, "conduction_spin_splitting_meV": 0, "conduction_spin_splitting_coefficient_α_eV_Å": 0.07}, "ground_state": {"method": "r²SCAN", "program": "dft", "energy_above_hull_meV_per_atom": 21, "magnetic_order": "none"}, "notes_on_the_results": {"notes": ["Without the coupling, neither edge is a threefold level that lies clear of the other bands, so no split-off energy is given.", "Spins at the valence edge: the band's two branches lie within 1 meV of each other. Near Γ they part by 2αk, with a linear coefficient α of 0.07 eV Å along [1 0 0], under 0.05 along [0 1 0], and next to nothing at right angles to both. The spins mix Rashba's pattern with Dresselhaus's. Their component along any one axis makes up at most 86% of their squared length, with each direction of k weighted by its splitting squared. Rashba's pattern makes up 15% of the spins' squared length, with the same weights.", "Spins at the conduction edge: the band's two branches lie within 1 meV of each other. Near Γ they part by 2αk, with a linear coefficient α of 0.07 eV Å along [0 1 0], under 0.05 along [1 0 0], and next to nothing at right angles to both. The spins circle round the point at right angles to k, in Rashba's pattern. Their component along any one axis makes up at most 73% of their squared length, with each direction of k weighted by its splitting squared. Rashba's pattern makes up 95% of the spins' squared length, with the same weights."]}, "run_times": {"this_property": ["r²SCAN+SOC single point with band energies (8 atoms, 48 k-points, with a search for the band edges over many further k-points): 20 s on 16 vCPUs (AMD EPYC)."]}}